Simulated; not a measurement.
{"formula": "MgZn3Se4", "space_group": "P-43m", "property": "a dopant's or impurity's charge states, levels and formation energy", "of": {"defect": "Cu on Mg's site"}, "series": ["Guests on Mg's site in MgZn3Se4 (P-43m)", "Cu on Mg's site in different crystals"], "results": {"r²SCAN": {"method": {"name": "r²SCAN supercell at one k-point, searched from several starting structures in PBEsol, corrected for its size, and set against HSE06's band edges, with the energies of the states that are stable or nearly so from a larger supercell of 96 atoms", "program": "VASP 6.6.1 for the supercells and the alignment of the band edges, and our DFT code for the host's permittivities, gap in HSE06 and competing phases, with our own scripts for the search, the relaxations and the size correction", "known_error": "As it's run here, against 45 measured levels of 3d metals on a site (19 in Si or Ge), this method was 0.21 eV off on average, or 17% of the gap (101% at worst), and mostly too high, where guessing mid-gap is 24% off. Any that it didn't find in the gap (8) count as at its edge. That missed our pass mark, since it often mistook the change from one guest to another. As it's run here, 30 levels of 3d metals were 0.19 eV from measured ones on average, or 22% of their mean depth, and mostly too high. Any that it didn't find in the gap (1) count as at its edge. The tests of the method as it's run here weren't blind: the calculation, and our rules for which values count, were refined after results on those cases had been seen, though nothing was fitted to them. With earlier builds and no larger supercell, a blind test passed our mark on 28 levels of Ti to Cu, nearly all in tetrahedral semiconductors, whose depths were 0.18 eV from measured ones on average (21% of the mean depth), though both in gaps of over 3.5 eV were 0.8 eV too high. Formation energies were checked only for 8 interstitial 3d metals in Si, and were 0.43 eV (16%) from measured ones on average, and mostly too low.", "formation_energies": "They are VASP's, all shifted by under 0.01 eV, which is our DFT code's difference from it on single points at a charge of −1, each with its own elements. That is because VASP's PAW files here are lighter."}, "values": {"host_band_gap_in_HSE06_eV": 2.64, "stable_charges": [1, 0, -1], "transition_levels": [{"charges": "+1/0", "above_valence_band_eV": 0.38, "below_conduction_band_eV": 2.26}, {"charges": "0/-1", "above_valence_band_eV": 1.0, "below_conduction_band_eV": 1.64}], "formation_energy_with_fermi_level_at_valence_band_top_eV": {"+1": 0.18, "0": 0.56, "-1": 1.56}, "formation_energy_with_fermi_level_in_mid_gap_eV": 0.24, "growth_for_these_energies": {"favours_the_defect": "most", "chemical_potentials_from_elements_at_0_K_eV": {"Cu": -0.15, "Mg": -2.69}, "in_equilibrium_with": ["the phases into which the crystal would decompose, in its place", "solid CuSe from our own calculations", "solid MgSe from the Materials Project"]}, "unpaired_electrons": {"+1": 2, "0": 1, "-1": 0}, "capture_of_a_carrier": {"charge_before": 0, "captures": "electron", "zero_phonon_line_eV": 1.64, "relaxation_energy_eV": 0.23, "mean_phonon_energy_meV": 21, "huang_rhys_factor": 10.8, "classical_barrier_to_nonradiative_capture_eV": 2.18, "emission_peak_if_radiative_eV": 1.41, "emission_width_at_300_K_eV": 0.26}}, "bader_charges": {"method": "Bader's partition of r²SCAN's density in our DFT code, on VASP's structures and spins, in units of e. They are usually much smaller than formal charges.", "by_the_cell's_charge": {"+1": {"guest": 0.6, "atom_that_it_replaces": 1.64, "nearest_neighbours": [{"element": "Se", "count": 4, "mean_charge": -0.71, "in_the_perfect_crystal": -1.04}]}, "0": {"guest": 0.58, "atom_that_it_replaces": 1.64, "nearest_neighbours": [{"element": "Se", "count": 4, "mean_charge": -0.78, "in_the_perfect_crystal": -1.04}]}, "−1": {"guest": 0.4, "atom_that_it_replaces": 1.64, "nearest_neighbours": [{"element": "Se", "count": 4, "mean_charge": -0.82, "in_the_perfect_crystal": -1.04}]}}}, "second_code": {"method": "Our DFT code repeated the stable states in r²SCAN as single points on VASP's structures and spins, with its own PAW files and its own energies of the elements. It then searched each for a lower electronic state, with the spin free and the atoms held. The structures, the band edges, any change in a larger supercell and any hydrogen-like estimate are taken from the first calculation, so those aren't checked.", "levels_above_valence_band": {"(+1/0)": {"VASP_eV": 0.38, "dft_eV": 0.38, "difference_as_percent_of_the_gap": 0.2}, "(0/−1)": {"VASP_eV": 1.0, "dft_eV": 1.02, "difference_as_percent_of_the_gap": 0.9}}, "formation_energy_from_the_elements_in_mid_gap": {"VASP_eV": 2.78, "dft_eV": 2.78, "difference_as_percent": 0.0}, "search_by_charge": {"+1": "It found no state more than 0.05 eV lower.", "0": "It found no state more than 0.05 eV lower.", "−1": "It found no state more than 0.05 eV lower."}}, "g0w0": {"method": "Our DFT code ran G₀W₀ from r²SCAN, without spin–orbit coupling, on the host's own cell, with a k-mesh of 3×3×3, and on the defect's closed shells, with the supercell's 48 sites and one k-point. A closed shell's quasiparticle gives the level with the atoms held, and our own code corrects that for the cell's size, taking its charge as a point. VASP's energy of the relaxation that follows is added where an electron leaves, and subtracted where one arrives. A level that takes several electrons at once is the mean of its steps. These levels weren't converged in the cell's size or checked against measurements, and a d or f level can depend strongly on the functional from which G₀W₀ starts.", "host's_gap_eV": 3.07, "levels": {"(0/−1)": {"r²SCAN's_level_as_percent_of_HSE06's_gap": 38, "G₀W₀'s_level_above_its_valence_band_eV": 1.26, "as_percent_of_its_gap": 41, "steps": [{"from_charge": -1, "to_charge": 0, "G₀W₀'s_level_with_the_atoms_held_eV": 1.06, "r²SCAN's_relaxation_energy_eV": 0.16, "further_fall_to_the_orientation_as_found_eV": 0.06, "note": "That relaxation is to the final state as relaxed again from its copy nearest the initial structure. The further fall is probably an artefact of this supercell and its k-point. It enters the level as a relaxation does, since the larger supercell's change counts from the orientation as found.", "change_in_a_larger_supercell_eV": -0.01}]}}}}, "HSE06": {"method": {"name": "HSE06 supercell at one k-point, with the atoms relaxed from where r²SCAN left them after a search in PBEsol, and corrected for its size, with r²SCAN's changes of energy in a larger supercell of 96 atoms", "program": "Our DFT code, after the semilocal runs in VASP 6.6.1, with our own scripts for the search, the relaxations and the size correction", "known_error": "As it's run here, against 45 measured levels of 3d metals on a site (19 in Si or Ge), this method was 0.18 eV off on average, or 16% of the gap (101% at worst), where guessing mid-gap is 24% off. Any that it didn't find in the gap (7) count as at its edge. That missed our pass mark, since it often mistook the change from one guest to another. As it's run here, 30 levels of 3d metals were 0.18 eV from measured ones on average, or 21% of their mean depth. Any that it didn't find in the gap (5) count as at its edge. The tests of the method as it's run here weren't blind: the calculation, and our rules for which values count, were refined after results on those cases had been seen, though nothing was fitted to them."}, "values": {"host_band_gap_eV": 2.64, "stable_charges": [1, 0, -1], "transition_levels": [{"charges": "+1/0", "above_valence_band_eV": 0.05, "below_conduction_band_eV": 2.59}, {"charges": "0/-1", "above_valence_band_eV": 0.87, "below_conduction_band_eV": 1.76}], "capture_of_a_carrier": {"charge_before": 0, "captures": "electron", "zero_phonon_line_eV": 1.76, "relaxation_energy_eV": 0.25, "mean_phonon_energy_meV": 21, "huang_rhys_factor": 11.8, "classical_barrier_to_nonradiative_capture_eV": 2.25, "emission_peak_if_radiative_eV": 1.51, "emission_width_at_300_K_eV": 0.28}}}, "DD-RSH-CAM": {"method": {"name": "DD-RSH-CAM supercell at one k-point, with the atoms relaxed from where r²SCAN left them after a search in PBEsol, and corrected for its size, with r²SCAN's changes of energy in a larger supercell of 96 atoms", "program": "Our DFT code, after the semilocal runs in VASP 6.6.1, with our own scripts for the search, the relaxations and the size correction", "known_error": "As it's run here, against 42 measured levels of 3d metals on a site (19 in Si or Ge), this method was 0.23 eV off on average, or 19% of the gap (89% at worst), where guessing mid-gap is 24% off. Any that it didn't find in the gap (7) count as at its edge. That missed our pass mark, since it often mistook the change from one guest to another. It gave no value for 3 more. As it's run here, 27 levels of 3d metals were 0.44 eV from measured ones on average, or 51% of their mean depth. We count that as a miss. Any that it didn't find in the gap (7) count as at its edge. It gave no value for 3 more, which may be the harder ones. The tests of the method as it's run here weren't blind: the calculation, and our rules for which values count, were refined after results on those cases had been seen, though nothing was fitted to them."}, "values": {"stable_charges": null, "transition_levels": null}}}, "agreement": "The functionals r²SCAN and HSE06 agree that this defect can turn positive (a donor level) or negative (an acceptor level), and that it is stable at a charge of +1, 0 and −1. A level counts here however deep it is, and needn't dope the crystal. The defect has no settled list of charges in DD-RSH-CAM. Of the levels that can be compared, (+1/0) differs most: r²SCAN and HSE06 put it 14% and 2% of the way up their gaps, and differ by 12% of the gap. Levels that aren't settled in DD-RSH-CAM are left out of this comparison, and may differ more. These results aren't independent: the hybrids start from r²SCAN's structures and spins, or from each other's, and try no other charge, and r²SCAN takes HSE06's band edges.", "formation_energy_from_the_elements_in_mid_gap": {"about": "The guest comes from its element at 0 K, and any atom that it replaces returns to its own, so no compound limits their chemical potentials. The Fermi level is in the middle of HSE06's gap, and each method has its own lowest charge there. The elements have r²SCAN's structures and magnetic orders in each method, but for weak moments and moves worth under 0.05 eV, and any change that r²SCAN found in a larger supercell is added in each. Unless it's noted otherwise, the r²SCAN and rev-vdW-DF2 values are VASP's, shifted by our DFT code's difference from it on single points in r²SCAN. The HSE06 value comes from the same code and supercells as its levels, with no dispersion forces. The rev-vdW-DF2 value comes from single points in VASP on r²SCAN's structures and spins, at each charge within 0.5 eV of the lowest in r²SCAN. HSE06's and rev-vdW-DF2's formation energies haven't been checked against measurements.", "r²SCAN": {"program": "VASP, shifted towards our DFT code", "charge": -1, "energy_eV": 2.78}, "HSE06": {"program": "our DFT code", "charge": -1, "energy_eV": 2.43, "by_charge_with_fermi_level_at_valence_band_top_eV": {"+1": 2.82, "0": 2.88, "−1": 3.75}}, "rev-vdW-DF2": {"program": "VASP, shifted towards our DFT code", "charge": -1, "energy_eV": 2.51}, "agreement": {"on_the_sign": "they agree", "spread_eV": 0.35, "spread_as_percent_of_the_mean_size": 14}}, "explaining_quantities": {"about": "These are for the first supercell, and the charges that came out stable, except those whose energy is only an estimate. Each functional relaxes from the last one's structure, and stops once it's predicted to gain under 8 meV more (16 in r²SCAN, after its first step), so distances may be a few hundredths of an Å off its own minimum, or still the last one's. One k-point can split bonds that should be equal, by as much as 6% for a soft centre in a narrow gap, and so a splitting of that size doesn't show a real distortion. A guest's move off its site may be false too. Orbitals are Kohn–Sham ones at the supercell's one k-point, which misses the band edges, and count from that functional's own valence-band top with no correction for the cell's charge, so they aren't transition levels. The nearest atoms needn't all be bonded.", "host_band_edges_on_r²SCAN's_structure_with_the_mean_potentials_aligned": {"r²SCAN": {"valence_band_top_eV": 0.0, "conduction_band_bottom_eV": 2.12}, "HSE06": {"valence_band_top_eV": -0.35, "conduction_band_bottom_eV": 2.29}}, "host_static_permittivity_in_r²SCAN_principal_values": [8.8, 8.8, 8.8], "r²SCAN": {"moments_and_shares": "within VASP's atomic spheres", "nearest_atoms_of_the_replaced_atom_Å": {"Se": [2.54, 2.54, 2.54, 2.54]}, "by_charge": {"+1": {"nearest_atoms_Å": {"Se": [2.39, 2.4, 2.44, 2.44]}, "guest_off_its_site_Å": 0.09, "largest_move_of_a_host_atom_Å": 0.16, "the_cell's_moment_μB": 2, "moment_on_the_guest_μB": 0.47, "highest_filled_orbital": {"eV": -0.26, "percent_on_the_guest": 20}, "lowest_empty_orbital": {"eV": -0.05, "percent_on_the_guest": 31}}, "0": {"nearest_atoms_Å": {"Se": [2.42, 2.42, 2.42, 2.43]}, "guest_off_its_site_Å": 0.01, "largest_move_of_a_host_atom_Å": 0.15, "the_cell's_moment_μB": 1, "moment_on_the_guest_μB": 0.38, "highest_filled_orbital": {"eV": -0.02, "percent_on_the_guest": 36}, "lowest_empty_orbital": {"eV": 0.31, "percent_on_the_guest": 48}}, "-1": {"nearest_atoms_Å": {"Se": [2.42, 2.42, 2.42, 2.42]}, "guest_off_its_site_Å": 0.01, "largest_move_of_a_host_atom_Å": 0.12, "the_cell's_moment_μB": 0, "highest_filled_orbital": {"eV": 0.81, "percent_on_the_guest": 71}, "lowest_empty_orbital": {"eV": 3.67, "percent_on_the_guest": 1}}}}, "HSE06": {"moments_and_shares": "Hirshfeld's and Voronoi's, in our DFT code", "nearest_atoms_of_the_replaced_atom_Å": {"Se": [2.54, 2.54, 2.54, 2.54]}, "by_charge": {"+1": {"nearest_atoms_Å": {"Se": [2.38, 2.39, 2.44, 2.45]}, "guest_off_its_site_Å": 0.12, "largest_move_of_a_host_atom_Å": 0.17, "the_cell's_moment_μB": 2, "moment_on_the_guest_μB": 0.51, "highest_filled_orbital": {"eV": -0.38, "percent_on_the_guest": 7}, "lowest_empty_orbital": {"eV": 0.33, "percent_on_the_guest": 24}}, "0": {"nearest_atoms_Å": {"Se": [2.42, 2.43, 2.43, 2.43]}, "guest_off_its_site_Å": 0.01, "largest_move_of_a_host_atom_Å": 0.16, "the_cell's_moment_μB": 1, "moment_on_the_guest_μB": 0.49, "highest_filled_orbital": {"eV": -0.25, "percent_on_the_guest": 9}, "lowest_empty_orbital": {"eV": 0.99, "percent_on_the_guest": 47}}, "-1": {"nearest_atoms_Å": {"Se": [2.43, 2.43, 2.43, 2.44]}, "guest_off_its_site_Å": 0.0, "largest_move_of_a_host_atom_Å": 0.11, "the_cell's_moment_μB": 0, "highest_filled_orbital": {"eV": 0.43, "percent_on_the_guest": 40}, "lowest_empty_orbital": {"eV": 4.24, "percent_on_the_guest": 0}}}}, "DD-RSH-CAM": {"moments_and_shares": "Hirshfeld's and Voronoi's, in our DFT code", "nearest_atoms_of_the_replaced_atom_Å": {"Se": [2.53, 2.53, 2.53, 2.53]}, "by_charge": {"+1": {"is_settled": false, "nearest_atoms_Å": {"Se": [2.43, 2.44, 2.51, 2.51]}, "guest_off_its_site_Å": 0.1, "largest_move_of_a_host_atom_Å": 0.09, "the_cell's_moment_μB": 2, "moment_on_the_guest_μB": 0.92, "highest_filled_orbital": {"eV": -0.4, "percent_on_the_guest": 0}, "lowest_empty_orbital": {"eV": 0.32, "percent_on_the_guest": 3}}, "0": {"is_settled": false, "nearest_atoms_Å": {"Se": [2.47, 2.47, 2.47, 2.48]}, "guest_off_its_site_Å": 0.0, "largest_move_of_a_host_atom_Å": 0.09, "the_cell's_moment_μB": 1, "moment_on_the_guest_μB": 0.9, "highest_filled_orbital": {"eV": -0.38, "percent_on_the_guest": 2}, "lowest_empty_orbital": {"eV": 3.92, "percent_on_the_guest": 75}}, "-1": {"is_settled": false, "nearest_atoms_Å": {"Se": [2.45, 2.45, 2.45, 2.45]}, "guest_off_its_site_Å": 0.01, "largest_move_of_a_host_atom_Å": 0.08, "the_cell's_moment_μB": 0, "highest_filled_orbital": {"eV": 0.2, "percent_on_the_guest": 22}, "lowest_empty_orbital": {"eV": 4.97, "percent_on_the_guest": 0}}}}}, "structure": {"host": {"relaxed_in": "r²SCAN", "relaxed_by": "our DFT code", "cell": {"a": 5.738}, "sites": [["Mg", "1a", 0, 0, 0], ["Zn", "3c", 0, 0.5, 0.5], ["Se", "4e", 0.2562, 0.2562, 0.2562]], "starting_structure": "an ordered model of a disordered alloy, made by putting other elements into a structure from the Materials Project or the Crystallography Open Database and relaxing it with the learned potential PET-OMat"}, "defect_in_r²SCAN": {"supercell_vectors_Å": [[-5.738, -5.738, 5.738], [-5.738, 5.738, 5.738], [-5.738, 0.0, -11.475]], "the_16_nearest_atoms_from_the_guest_by_charge_Å": {"+1": [["Se", 1.44, -1.26, -1.42], ["Se", -1.46, -1.25, 1.44], ["Se", -1.39, 1.47, -1.36], ["Se", 1.37, 1.47, 1.39], ["Zn", -0.03, -2.73, -2.84], ["Zn", 0.01, -2.73, 2.86], ["Zn", 2.85, -2.73, 0.03], ["Zn", -2.86, -2.73, -0.02], ["Zn", -2.87, 0.06, -2.84], ["Zn", 2.86, 0.06, 2.86], ["Zn", 0.03, 2.9, -2.84], ["Zn", 2.83, 2.92, -0.02], ["Zn", -0.05, 2.91, 2.86], ["Zn", 2.89, 0.1, -2.88], ["Zn", -2.85, 2.93, 0.04], ["Zn", -2.9, 0.11, 2.9]], "0": [["Se", -1.44, -1.33, 1.43], ["Se", 1.43, -1.34, -1.43], ["Se", 1.42, 1.34, 1.43], ["Se", -1.44, 1.34, -1.42], ["Zn", 0.0, 2.79, -2.83], ["Zn", 2.83, 2.8, 0.0], ["Zn", 2.84, -2.79, 0.0], ["Zn", -2.85, -2.79, -0.01], ["Zn", -0.01, 2.79, 2.84], ["Zn", 0.0, -2.8, 2.84], ["Zn", -0.01, -2.8, -2.84], ["Zn", -2.84, 2.81, 0.0], ["Zn", 2.87, -0.01, 2.88], ["Zn", -2.88, -0.01, -2.88], ["Zn", 2.88, 0.0, -2.89], ["Zn", -2.89, 0.0, 2.89]], "-1": [["Se", 1.4, 1.39, 1.4], ["Se", -1.4, 1.4, -1.4], ["Se", 1.4, -1.4, -1.4], ["Se", -1.4, -1.4, 1.4], ["Zn", -0.02, 2.82, -2.82], ["Zn", 2.82, 2.81, 0.02], ["Zn", 0.02, 2.81, 2.83], ["Zn", -2.81, 0.02, -2.82], ["Zn", 2.81, 0.01, 2.83], ["Zn", -2.82, 2.82, -0.02], ["Zn", 2.82, -2.84, -0.03], ["Zn", 2.83, -0.05, -2.83], ["Zn", -2.82, -2.84, 0.04], ["Zn", -2.83, -0.05, 2.84], ["Zn", 0.04, -2.84, -2.83], ["Zn", -0.05, -2.84, 2.83]]}}}, "notes": {"on all the methods": ["Charges from +3 to −3 were calculated, in a supercell of 48 atoms whose images lie 9.9 Å apart. There, at one mean-value k-point, away from Γ, VASP relaxed 34 defect structures with PBEsol, and then, with r²SCAN, the best at each charge that the defect held. A relaxation stops, often at its first step in the second functional, once it is predicted to gain under 4 meV more in the first or 8 meV in the second (16 after its first step), and that gain is counted. One that runs out of steps may have up to 50 meV left. The size correction (after Kumagai and Oba) uses a static permittivity of 8.8. Of the structures in PBEsol, 12 began from random distortions, at charges of +1, 0 and −1. Where PBEsol left other forms near the best there, the lowest few were relaxed in r²SCAN too. That stage found no clearly lower state that is counted.", "Every value leaves out spin–orbit coupling, which in r²SCAN narrows the host's gap by 0.12 eV (6%).", "The host was relaxed with its symmetry kept. On a coarser k-mesh that both codes took, VASP's gap with the supercell's PAW files differs from our DFT code's in HSE06 by −0.017 eV (−0.7%), and in DD-RSH-CAM by −0.040 eV (−1.2%).", "DD-RSH-CAM's share of exact exchange comes from the electronic permittivity in r²SCAN, and wasn't made self-consistent. Fitted to the screening in the random-phase approximation on r²SCAN's bands, its inverse range is 1.21 Å⁻¹.", "The search can still miss a lower structure. In 91 settled defects of a random sample, twelve further random starting structures at each charge that they held lowered the least energy at some Fermi level by over 0.1 eV in 11, in r²SCAN's first supercell. The median of those falls was 0.4 eV (17% of the gap), and the largest 1.9 eV. Counting unstable charges too, 27 of 424 states fell by over 0.1 eV. This record's values include no such further random structures.", "To scale any error here, 0.1 eV is 3.8% of this crystal's gap in HSE06. The tests and other runs of ours that the methods' notes cite mostly used earlier builds of the programs."], "on r²SCAN": ["Aligned by the mean electrostatic potential, HSE06's valence-band top lies 0.35 eV below r²SCAN's, and its conduction-band bottom 0.17 eV above r²SCAN's, whose gap is 2.12 eV with the supercell's settings. Unless it is said below, a deep level stays put while those edges move, so its depth changes by that edge's shift.", "With r²SCAN, VASP also relaxed the states that are stable or nearly so in a larger supercell, of 96 atoms whose images lie 14.1 Å apart, and corrected them likewise. That changed their energies by −0.21 eV at +1, −0.01 eV at 0 and −0.02 eV at −1. The results include those changes, while the structures and the relaxation that follows a capture are the first cell's. Any other charge takes the change of the nearest one that was repeated. Counting from the valence-band top, the first cell alone gave (+1/0) at 0.17 eV; (0/−1) at 1.01 eV. A still larger cell might move (+1/0) by up to as much again, either way.", "At a charge of −1, it has 4 Se at 2.42 Å, where Mg had 4 Se at 2.55 Å. At a charge of 0, with one unpaired electron and 48% of the atoms' spin on one Cu, it has 4 Se at 2.42 Å, where Mg had 4 Se at 2.55 Å. At a charge of +1, with two unpaired electrons and 31% of the atoms' spin on one Cu, it has 4 Se at 2.39 to 2.44 Å, where Mg had 4 Se at 2.55 Å.", "These energies put the crystal 14 meV per atom above its competing phases of other formulas, which is within the functional's error, so it is taken as level with them, which narrows the chemical potentials' range or fixes them.", "At a charge of 0 the defect can capture an electron from the conduction-band bottom, which frees 1.64 eV. The atoms then move, by 2.6 amu^½ Å in mass-weighted distance, and give 0.23 eV to phonons, so the emission peaks at 1.41 eV. Of that relaxation, 0.11 eV is the correction for the cell's size, mostly for the ions' polarisation beyond it. The motion and its forces are only those within the cell. By the forces that set off that motion, the phonons' mean energy is 21 meV, and so the Huang–Rhys factor is 11. That makes the band 0.16 eV wide at half its height in the cold, and 0.26 eV at 300 K. The two states' parabolas cross 2.2 eV up, which is the classical barrier to capture without light. Any error in HSE06's gap passes into these energies. Stiff modes rule the phonons' mean energy, so the Huang–Rhys factor is a lower bound. This isn't the light of a transition within Cu's own d or f shells, which wasn't calculated. In our tests of an earlier version of this method in GaN, emission peaks were 0.15 to 0.9 eV too low, or 4 to 26% of its gap.", "Where Cu has a partly filled d or f shell, its levels are less sure, since r²SCAN misplaces such a shell.", "These numbers aren't settled, and are only for information. With the Fermi level at the valence-band top, the formation energy came out at 0.83 eV at a charge of +2.", "With the Fermi level at the valence-band top, the formation energy is 1.79 eV at a charge of +3. By these runs that charge is never stable, and in a larger cell the defect may not keep it.", "With the Fermi level less than 1.08 eV below the conduction-band bottom its energy is below zero, so it would form until it had pushed the Fermi level back.", "HSE06 often makes so wide a gap too narrow, by a few tenths of an eV or, in the widest, by over 2 eV, so levels may lie further from one edge or both than is given, and one just inside the true gap may be missed. The edges' error also passes into the formation energies of charged states, and of those with a shallow or localised carrier.", "The chemical potentials rest on energies at 0 K in r²SCAN, by our DFT code, of the elements, the host and any competing phases, each relaxed within its symmetry and searched for lower magnetic states in small cells. Those phases were picked from lists of known and predicted crystals by earlier calculations and learned potentials' estimates, so one may have been missed. Unmeasured cells that seem to be only the host with a little of the guest weren't counted.", "The formation energy depends only on the difference between the two chemical potentials, and other pairs may give the same.", "Only the nearest neighbours are listed, so longer bonds may be left out."], "on HSE06": ["Our DFT code then relaxed the perfect cell and five of the defect's structures in HSE06, on the same lattice. The perfect cell's atoms hardly moved. The valence-band top and the gap of 2.64 eV are HSE06's by our DFT code for the crystal's own cell, whose atoms were relaxed likewise, but on a k-mesh and with its symmetry kept. That hardly changed the gap.", "At each structure's end our DFT code searched for a lower electronic state, with the net spin free. The atoms were held in that search, so it can miss a state that is lower only once they have moved. At a charge of +3 that search didn't finish.", "With r²SCAN, VASP also relaxed the states that are stable or nearly so in a larger supercell, of 96 atoms whose images lie 14.1 Å apart, and corrected them likewise. That changed their energies by −0.21 eV at +1, −0.01 eV at 0 and −0.02 eV at −1. HSE06 wasn't run in that cell, and its energies at those charges are given the same changes. A still larger cell might move a level by up to as much again, either way. Any other charge takes the change of the nearest one that was repeated.", "As the Fermi level rises through the gap, the defect's charge goes from +1 to 0, then −1. (+1/0) lies 0.05 eV above the valence-band top and 2.59 eV below the conduction-band bottom. (0/−1) lies 0.87 eV above the valence-band top and 1.76 eV below the conduction-band bottom.", "Counting from the valence-band top, the study from r²SCAN's energies, in the same gap, has (+1/0) at 0.37 eV; (0/−1) at 1.00 eV.", "At a charge of −1, it has 4 Se at 2.43 Å, where Mg had 4 Se at 2.55 Å. At a charge of 0, with one unpaired electron and 49% of the atoms' spin on one Cu, it has 4 Se at 2.43 Å, where Mg had 4 Se at 2.55 Å. At a charge of +1, with two unpaired electrons and 56% of the atoms' spin on one Cu and two Se, it has 4 Se at 2.38 to 2.45 Å, where Mg had 4 Se at 2.55 Å.", "The defect's own relaxation in HSE06 gained 0.02 eV at +3, 0.02 eV at +2, 0.01 eV at +1, 0.01 eV at 0 and 0.01 eV at −1.", "At a charge of 0 the defect can capture an electron from the conduction-band bottom, which frees 1.76 eV. The atoms then move, by 2.8 amu^½ Å in mass-weighted distance, and give 0.25 eV to phonons, so the emission peaks at 1.51 eV. Of that relaxation, 0.11 eV is the correction for the cell's size, mostly for the ions' polarisation beyond it. The motion and its forces are only those within the cell. By the forces that set off that motion, the phonons' mean energy is 21 meV, and so the Huang–Rhys factor is 12. That makes the band 0.17 eV wide at half its height in the cold, and 0.28 eV at 300 K. The two states' parabolas cross 2.3 eV up, which is the classical barrier to capture without light. Any error in HSE06's gap passes into these energies. Stiff modes rule the phonons' mean energy, so the Huang–Rhys factor is a lower bound. This isn't the light of a transition within Cu's own d or f shells, which wasn't calculated. This hybrid's light, as it's calculated here, wasn't checked against measurement.", "Where Cu has a partly filled d or f shell, its levels are less sure, since its starting structures and spins come from semilocal functionals, and a hybrid too can misplace such a shell.", "The level (+1/0) lies so near the valence-band top that the charge +1 may not be stable. HSE06 often makes so wide a gap too narrow, by a few tenths of an eV or, in the widest, by over 2 eV, so levels may lie further from one edge or both than is given, and one just inside the true gap may be missed.", "The search can miss holes that are trapped on separate anions, and the hybrid was given a further start for them only where its notes say so, on one choice of atoms. So a state with several holes may lie lower than any here, by some tenths of an eV or more, which would move or add levels on the valence band's side.", "Only the nearest neighbours are listed, so longer bonds may be left out."], "on DD-RSH-CAM": ["Our DFT code then relaxed the perfect cell and five of the defect's structures in DD-RSH-CAM, on the same lattice. The perfect cell's atoms moved by up to 0.02 Å, which gained 0.03 eV, and the defect's structures were given the same moves beforehand. The valence-band top and the gap of 3.37 eV are DD-RSH-CAM's by our DFT code for the crystal's own cell, whose atoms were relaxed likewise, but on a k-mesh and with its symmetry kept. That widened the gap by 0.01 eV. DD-RSH-CAM's share of exact exchange falls from 100% at short range to 17% at long range, which is the inverse of the crystal's electronic permittivity, and is half way between at 0.4 Å.", "At each structure's end our DFT code searched for a lower electronic state, with the net spin free. The atoms were held in that search, so it can miss a state that is lower only once they have moved. At a charge of +3 it found a state 0.70 eV lower, with a net moment of 2.0 μB, which isn't counted, since a carrier is in a band or a wide orbital there, which gains too much by exchange with itself in so small a cell.", "With r²SCAN, VASP also relaxed the states that are stable or nearly so in a larger supercell, of 96 atoms whose images lie 14.1 Å apart, and corrected them likewise. That changed their energies by −0.21 eV at +1, −0.01 eV at 0 and −0.02 eV at −1. DD-RSH-CAM wasn't run in that cell, and its energies at those charges are given the same changes. A still larger cell might move a level by up to as much again, either way. Any other charge takes the change of the nearest one that was repeated.", "Its levels in DD-RSH-CAM aren't settled, since at a charge of +1 a carrier has a wide orbital, which in so small a cell gains up to 0.3 eV too much by exchange with itself.", "Counting from the valence-band top, the study from r²SCAN's energies, in HSE06's gap of 2.6 eV, has (+1/0) at 0.37 eV; (0/−1) at 1.00 eV. That puts (+1/0) 2.26 eV and (0/−1) 1.64 eV below HSE06's conduction-band bottom.", "These further numbers aren't settled. By DD-RSH-CAM's own states, at +3, +2, +1, 0 and −1, (+1/0) lies 0.05 eV above the valence-band top, and (0/−1) lies 1.39 eV below the conduction-band bottom. The energy of so spread a hole depends on the cell. At its one k-point, the perfect crystal's highest filled level lies 0.42 eV below the valence-band top, and the hole gains up to 0.30 eV by exchange with itself."]}, "run_times": ["HSE06 single point, with a search for lower states, in our DFT code, 2 runs (48 atoms): 238 to 452 s each on 8 vCPUs (Intel Xeon).", "HSE06 relaxation, with a search for lower states, in our DFT code, 6 runs (48 atoms): 89 to 2,212 s each on 8 vCPUs (AMD EPYC).", "HSE06 band edges of the host in our DFT code, 2 runs (8 atoms): 18 to 49 s each on 16 vCPUs (Intel Xeon).", "HSE06 relaxation of the host's own cell in our DFT code (8 atoms): 14 s on 8 vCPUs (AMD EPYC).", "DD-RSH-CAM single point, with a search for lower states, in our DFT code (48 atoms): 459 s on 8 vCPUs (Intel Xeon).", "DD-RSH-CAM relaxation, with a search for lower states, in our DFT code, 6 runs (48 atoms): 588 to 5,891 s each on 8 vCPUs (AMD EPYC, Intel Xeon).", "DD-RSH-CAM band edges of the host in our DFT code, 2 runs (8 atoms): 22 to 24 s each on 16 vCPUs (Intel Xeon).", "DD-RSH-CAM relaxation of the host's own cell in our DFT code (8 atoms): 32 s on 8 vCPUs (Intel Xeon).", "HSE06 single point of a reference in our DFT code, 2 runs (1 to 2 atoms): 14 to 19 s each on 8 vCPUs (AMD EPYC).", "r²SCAN single point, with a search for lower states, in our DFT code, 4 runs (48 atoms): 40 to 160 s each on 8 vCPUs (AMD EPYC, Intel Xeon).", "r²SCAN single point of a reference in our DFT code, 2 runs (1 to 2 atoms): 3 to 4 s each on 8 vCPUs (AMD EPYC).", "G₀W₀ of the host in our DFT code (8 atoms): 21 s on 16 vCPUs (Intel Xeon).", "G₀W₀ of a doped supercell in our DFT code (48 atoms): 142 s on 16 vCPUs (AMD EPYC)."]}